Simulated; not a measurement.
{"formula": "SrIrPdGa2", "space_group": "P4/nmm", "property": "relaxed structure and formation energy", "method": {"name": "r²SCAN", "program": "our DFT code", "known_error": "On alloys and other crystals with few anions or none in our tests, it missed measured formation enthalpies by 0.05 eV per atom and volumes by 1.5% on average. Its competing phases and elements may have used any of our builds. Put on one zero, their energies agreed within 0.13 meV per atom in nine of ten, but about one magnetic run in fifty ended in another state."}, "notes": ["A learned potential took the relaxation's first steps, and DFT finished it. No distortion of lower symmetry was looked for, except any that an order of spins or orbitals brings, so the crystal may be unstable against one.", "The values with spin–orbit coupling rest on a further run, with no atom moved. All the others leave it out. In our tests on six compounds, our DFT code and VASP differed by 0.01 eV per atom on average in the coupling's effect on the formation energy.", "The hull is built from a list of measured and predicted phases of these elements, in the same method. Most of those were relaxed by a learned potential and then loosely by DFT, which in a few left the potential's cell as it was.", "In our tests the cohesive energies of 22 transition metals missed by 0.4 eV per atom on average, and a compound carries its elements' errors in proportion.", "The states at the Fermi level are averaged over about 0.1 eV.", "A label such as Ga1 counts that element's sites, in the structure's order.", "Our list of phases has no other structure of this formula, so none was compared."], "values": {"formation_energy_eV_per_atom": -0.703, "energy_above_hull_meV_per_atom": 19, "cohesive_energy_eV_per_atom": 4.44, "band_gap_eV": 0.0, "states_at_fermi_level_per_eV_per_atom": 0.49, "unenhanced_sommerfeld_coefficient_mJ_per_K2_per_mol_of_atoms": 1.15, "density_g_per_cm3": 9.0, "volume_Å3_per_atom": 19.4, "magnetic_order": "none", "formation_energy_with_spin_orbit_eV_per_atom": -0.689, "band_gap_with_spin_orbit_eV": 0.0, "states_at_fermi_level_with_spin_orbit_per_eV_per_atom": 0.5, "dimensions_of_bonding": 3, "is_polar": false, "nearest_neighbours_Å": {"Ir–Ga": 2.48, "Pd–Ga": 2.54, "Sr–Ir": 3.33}, "neighbours": {"Sr": "4 Ir at 3.33 Å, 8 Ga at 3.34 Å and 4 Pd at 3.35 Å", "Ir": "5 Ga (1 at 2.48 and 4 at 2.54 Å) and 4 Sr at 3.33 Å", "Pd": "4 Ga at 2.54 Å, 4 Pd at 3.09 Å and 4 Sr at 3.35 Å [distorted cuboctahedron]", "Ga1": "4 Ir at 2.54 Å, 4 Ga at 3.09 Å and 4 Sr at 3.34 Å", "Ga2": "1 Ir at 2.48 Å, 4 Pd at 2.54 Å and 4 Sr at 3.34 Å"}, "lowest_mixture_of_other_formulas": [{"formula": "SrIr2Ga2", "space_group": "Fddd", "share_of_atoms": 0.5, "formation_energy_eV_per_atom": -0.674, "structure_is_by_analogy": true}, {"formula": "SrPd3Ga2", "space_group": "P6/mmm", "share_of_atoms": 0.4, "formation_energy_eV_per_atom": -0.812, "structure_is_from": "OQMD"}, {"formula": "SrGa2", "space_group": "P6/mmm", "share_of_atoms": 0.1, "formation_energy_eV_per_atom": -0.602, "structure_is_from": "the Materials Project"}], "energy_above_that_mixture_meV_per_atom": 19}, "structure": {"origin_choice": 2, "cell": {"a": 4.375, "c": 10.136}, "sites": [["Sr", "2c", 0.25, 0.25, 0.2505], ["Ir", "2c", 0.25, 0.25, 0.6275], ["Pd", "2a", 0.75, 0.25, 0], ["Ga", "2b", 0.75, 0.25, 0.5], ["Ga", "2c", 0.25, 0.25, 0.8726]], "relaxed_in": "r²SCAN", "before_relaxation": {"source": "a calculated one from the Open Quantum Materials Database", "space_group": "P4/nmm", "origin_choice": 2, "cell": {"a": 4.429, "c": 10.169}, "sites": [["Sr", "2c", 0.25, 0.25, 0.2494], ["Ir", "2c", 0.25, 0.25, 0.6262], ["Pd", "2a", 0.75, 0.25, 0], ["Ga", "2b", 0.75, 0.25, 0.5], ["Ga", "2c", 0.25, 0.25, 0.872]]}}, "notes_on_the_results": {"notes": ["The formation energy is relative to fcc Sr (ferromagnetic in r²SCAN, unlike the real metal; the moments lower that metal by about 8 meV per Sr atom), fcc Ir, fcc Pd (ferromagnetic in r²SCAN, unlike the real metal; the moments lower that metal by about 10 meV per Pd atom) and α-Ga.", "No lower state came from starting with parallel or opposed spins."]}, "run_times": {"relaxation_and_ground_state": ["The learned potential PET-MAD, first guess at the structure, which DFT may not use (10 atoms): 10 s on 4 vCPUs (AMD EPYC).", "Our DFT code, r²SCAN single point, 8 runs (10 atoms): from 10 s (192 k-points, light settings) to 23 s (192 k-points, spin-polarised, light settings) on 4 vCPUs (AMD EPYC), summing to 2.1 min.", "Our DFT code, r²SCAN single point, 4 runs (20 atoms, spin-polarised, light settings): from 13 s (98 k-points) to 26 s (96 k-points) on 16 vCPUs (AMD EPYC), summing to 72 s.", "Our DFT code, r²SCAN relaxation (10 atoms, 196 k-points, 4 steps): 20 s on 4 vCPUs (AMD EPYC).", "Our DFT code, r²SCAN single point with band energies (10 atoms, 256 k-points, bands at 126 k-points): 19 s on 16 vCPUs (Intel Xeon).", "Our DFT code, r²SCAN single point with density of states (10 atoms, 147 k-points, 1,176-point k-mesh for the density of states): 7 s on 16 vCPUs (AMD EPYC).", "Our DFT code, r²SCAN+SOC single point with density of states (10 atoms, 147 k-points, 1,176-point k-mesh for the density of states): 25 s on 16 vCPUs (AMD EPYC).", "Together these used 43 vCPU-minutes."]}}